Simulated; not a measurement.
{"formula": "Ti2Zn2In", "space_group": "Cmmm", "property": "relaxed structure and formation energy", "method": {"name": "r²SCAN", "program": "dft", "known_error": "On alloys and other crystals with few anions or none in our tests, it missed measured formation enthalpies by 0.05 eV per atom and volumes by 1.5% on average. Its competing phases and elements may have used any of our builds. Put on one zero, their energies agreed within 0.13 meV per atom in nine of ten, but about one magnetic run in fifty ended in another state."}, "notes": ["A learned potential took the relaxation's first steps, and DFT finished it. No distortion of lower symmetry was looked for, except any that an order of spins or orbitals brings, so the crystal may be unstable against one.", "The hull is built from a list of measured and predicted phases of these elements, in the same method. Most of those were relaxed by a learned potential and then loosely by DFT, which in a few left the potential's cell as it was.", "In our tests the cohesive energies of 22 transition metals missed by 0.4 eV per atom on average, and a compound carries its elements' errors in proportion.", "The states at the Fermi level are averaged over about 0.1 eV.", "The formation energy is relative to ω-Ti (lower in r²SCAN than its usual form), hcp Zn and tetragonal In.", "Our list of phases has no other structure of this formula, so none was compared."], "caution": "Some of these results are doubtful; see the notes after them.", "values": {"formation_energy_eV_per_atom": -0.242, "energy_above_hull_meV_per_atom": 41, "cohesive_energy_eV_per_atom": 3.18, "band_gap_eV": 0.0, "states_at_fermi_level_per_eV_per_atom": 0.41, "unenhanced_sommerfeld_coefficient_mJ_per_K2_per_mol_of_atoms": 0.96, "density_g_per_cm3": 6.85, "volume_Å3_per_atom": 16.54, "magnetic_order": "antiferromagnetic", "kind_of_order_is_decided_in_this_method": false, "net_moment_μB_per_formula_unit": 0.0, "dimensions_of_bonding": 3, "is_polar": false, "nearest_neighbours_Å": {"Zn–Zn": 2.44, "Zn–In": 2.7, "Ti–Zn": 2.8}, "neighbours": {"Ti": "6 Zn (2 at 2.80 and 4 at 2.82 Å), 3 Ti (2 at 2.97 and 1 at 3.10 Å) and 4 In at 3.01 Å", "Zn": "4 Zn (2 at 2.44 and 2 at 2.97 Å), 1 In at 2.70 Å and 6 Ti (2 at 2.80 and 4 at 2.82 Å)", "In": "2 Zn at 2.70 Å (180° apart), 2 In at 2.97 Å and 8 Ti at 3.01 Å [cuboctahedron]"}, "lowest_mixture_of_other_formulas": [{"formula": "TiZn2", "space_group": "P6_3/mmc", "share_of_atoms": 0.436, "formation_energy_eV_per_atom": -0.29, "structure_is_from": "the Materials Project"}, {"formula": "Ti2ZnIn", "space_group": "P4/mmm", "share_of_atoms": 0.436, "formation_energy_eV_per_atom": -0.283, "structure_is_from": "Alexandria"}, {"formula": "Ti2In5", "space_group": "P4/mbm", "share_of_atoms": 0.127, "formation_energy_eV_per_atom": -0.251, "structure_is_from": "the Materials Project"}], "energy_above_that_mixture_meV_per_atom": 41}, "structure": {"cell": {"a": 4.211, "b": 13.232, "c": 2.969}, "sites": [["Ti", "4i", 0, 0.1173, 0], ["Zn", "4j", 0, 0.2963, 0.5], ["In", "2c", 0.5, 0, 0.5]], "relaxed_in": "r²SCAN", "before_relaxation": {"source": "a calculated one from the Alexandria database", "space_group": "Cmmm", "cell": {"a": 4.258, "b": 13.327, "c": 2.967}, "sites": [["Ti", "4i", 0, 0.1167, 0], ["Zn", "4j", 0, 0.2966, 0.5], ["In", "2c", 0.5, 0, 0.5]]}}, "notes_on_the_results": {"notes": ["The relaxed crystal is itself among the listed phases, one from Alexandria.", "The magnetic order is undecided, since the lowest states are too close to rank with confidence. Only some starts reach its moments, and DFT often gives such a metal moments that the real one lacks, so this one's may not be real."]}, "run_times": {"relaxation_and_ground_state": ["The learned potential PET-MAD, first guess at the structure, which DFT may not use (5 atoms): 10 s on 4 vCPUs (AMD EPYC).", "r²SCAN single point, 20 runs: from 5 s (5 atoms, 384 k-points, light settings) to 33 s (5 atoms, 1,080 k-points, spin-polarised) on 4 vCPUs, summing to 5.9 min.", "r²SCAN relaxation, 2 runs (5 atoms, 432 k-points): 14 s (5 steps) and 18 s (6 steps) on 4 vCPUs (Intel Xeon).", "r²SCAN relaxation (5 atoms, 1,080 k-points, spin-polarised, 6 steps): 27 s on 16 vCPUs (AMD EPYC).", "r²SCAN single point with band energies (5 atoms, 1,080 k-points, bands at 418 k-points, spin-polarised): 63 s on 4 vCPUs (Intel Xeon 6975P-C).", "Together these used 38 vCPU-minutes."]}}